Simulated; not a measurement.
{"step": "Ir(acac)3* → Ir(CH3C(O)CHC(CH2)O)(acac)2* + H*", "abbreviations": {"acac": "acetylacetonate, C5H7O2"}, "face": "Ir(100)", "about": "Part of a network of reactions for the thermal atomic layer deposition of Ir on itself. The slab was cut from the crystal at rev-vdW-DF2's lattice (a = 3.859 Å), and is 7.7 Å thick, with its lowest 60% of atoms held. In rev-vdW-DF2 its surface energy is 22% above that of the lowest face that was tried, (111). In rev-vdW-DF2's tests of this slab with Cl, CO and an adatom, a finer k-mesh than the energies' moved an energy of adsorption by up to 0.009 eV (0.5%), a wider cell (where the site was the same) by 0.02 eV (0.9%), and more held layers by 0.06 eV (3.3%), where the percentages are of those energies' mean size. This face is as it was cut. A real clean Ir(100) takes on a denser, nearly hexagonal top layer, which many adsorbates undo, and which wasn't calculated.", "method": "Plane-wave PAW DFT in our DFT code. rev-vdW-DF2 made the structures and vibrations, from starts that learned potentials proposed, and r²SCAN+rVV10, optB88-vdW and RPBE are single points on those structures. optB88-vdW is close kin to rev-vdW-DF2, so their agreement shows little, and RPBE has no dispersion, so it binds large fragments too weakly. A star marks what is adsorbed. Each fragment is alone in its cell on a clean face, where a film that grows is crowded and rough. Energies are electronic, with no zero-point energy unless they say so. The slab is Ir125, with its lowest 75 atoms held, in a cell of 1.86 nm² by 30 Å, with a dipole correction. Its k-mesh is 2×2 shifted for structures and 3×3 shifted for energies, which are extrapolated from a Gaussian smearing of 0.2 eV. Each energy had a search for lower electronic states. rev-vdW-DF2's also tested for a magnet, and the other methods have spin only where it found one. Wavenumbers are with the slab held still, so by the reduced mass the stretch of a bond to one of its atoms is too low, by up to about half where that atom is much the lighter. Reactants and products are each at their lowest found, and apart, from runs that aren't among those timed here. For a metal complex that any cycle doses, a whole silane, H2, O2, O3 and N2O, that is only among the forms in which it lands from the gas. Free molecules and solids were relaxed in rev-vdW-DF2 too, in cells and meshes of their own, and each method has one cutoff for them and the slab. Atoms count as bonded within 1.22 times the sum of their covalent radii plus 0.1 Å, and hollows of different stacking aren't told apart.", "search": "The learned potential PET-MAD began 18 scans and 40 guesses with the bonds half made, and refined the lowest, which it also tried at 24 other places. Another learned potential climbed from 32 copies of the lowest tops. DFT tried 2 of the lowest paths, and a lower one may exist. Moves between sites and conformers are taken to be faster than the step. One calculator jumped between all these structures, which is the likely cause of any warning on its trajectory's energy.", "known_errors": ["Against 15 barriers of small molecules on Ru, Rh, Ir and NiAl, derived from measurements (three are those of functionals that match molecular beams, one of them RPBE), the mean absolute error was 0.41 eV (46% of the mean size) in rev-vdW-DF2, 0.50 (55%) in r²SCAN+rVV10, 0.35 (39%) in optB88-vdW and 0.16 (18%) in RPBE. On average rev-vdW-DF2 put the 7 from the gas 0.56 eV (77%) too low, the 5 splittings on the surface 0.29 eV (31%) too low and the 3 recombinations 0.28 eV (22%) too high. In rev-vdW-DF2, 29 differences between them of over 0.2 eV (0.87 on average) were 58% off, and 86% had the right sign. So rev-vdW-DF2 missed our pass mark (0.2 eV and 25%, with differences under 50% off and 85% right in sign). RPBE met it. Trends between faces are barely tested. No measured case had a halogen, a precursor or a large ligand, or was on Mo or a silicide.", "In all 26 whole reactions that were checked against tabulated enthalpies (of metal halides, carbonyls and RuO₄), all four methods put the way from the gaseous precursor to the film too far uphill, by a mean 1.6 to 1.9 eV a molecule (47% to 57% of the mean size). Their spread doesn't show this error, and how it's shared among the steps is unknown.", "A random 162 steps were searched again on PET-MAD alone, about three times as hard and from another seed. In rev-vdW-DF2 its top was over 0.1 eV lower (about 14% of a typical barrier) in 24, and that much higher in 11. Only 10 of the lower ones were converged saddles that lead to the products, and those were at most 0.5 eV lower.", "As a test of the program alone, VASP made r²SCAN+rVV10 single points on the same structures for 1099 steps of smaller fragments without spin. Its barriers differed from our DFT code's by a mean 0.004 eV (0.6% of their mean size), and by at most 0.03."], "outcome": "The top is a saddle that was converged on DFT's forces, with a negative curvature along its mode. DFT relaxations from its two sides gave the structures before and after it. Those could stop at 0.05 eV/Å, so either may be a shelf and no true minimum.", "top_above_the_reactants_eV": {"rev-vdW-DF2": 0.67, "r²SCAN+rVV10": 0.62, "optB88-vdW": 0.75, "RPBE": 0.72, "range": "0.13 eV, 19% of their mean size (0.13 eV without RPBE)"}, "top_above_the_free_molecule_eV": {"rev-vdW-DF2": -2.45, "r²SCAN+rVV10": -3.3, "optB88-vdW": -2.38, "RPBE": 1.15, "range": "4.45 eV, 192% of their mean size (0.92 eV without RPBE)", "signs": "differ, but only by RPBE's"}, "reaction_energy_eV": {"rev-vdW-DF2": -2.02, "r²SCAN+rVV10": -2.46, "optB88-vdW": -1.78, "RPBE": -0.5, "range": "1.96 eV, 116% of their mean size (0.68 eV without RPBE)", "signs": "agree"}, "rates": {"about": "By transition-state theory, at kT/h over the highest in free energy of the top and the two sides, with no tunnelling, diffusion or count of equivalent paths. Where two fragments meet, a constant is per site, and is to be multiplied by both coverages. The adsorbate's atoms vibrate harmonically on a rigid slab, with imaginary modes and those under 50 cm⁻¹ raised to that, which understates the entropy of what is loosely bound.", "°C": [200, 300, 400], "forward": {"rev-vdW-DF2_zero_point_change_to_the_top_eV": -0.14, "rev-vdW-DF2_prefactor_over_the_top_at_300_°C_per_s": "5.7e+12", "log10_rate_constant_per_s": {"rev-vdW-DF2": [7.1, 8.1, 8.8], "r²SCAN+rVV10": [7.6, 8.5, 9.2], "optB88-vdW": [6.2, 7.4, 8.2], "RPBE": [6.5, 7.7, 8.5], "range": [1.4, 1.1, 1.0], "range_without_RPBE": [1.4, 1.1, 1.0]}}, "backward": {"rev-vdW-DF2_zero_point_change_to_the_top_eV": 0.06, "rev-vdW-DF2_prefactor_over_the_top_at_300_°C_per_s": "1.0e+15", "log10_rate_constant_per_s": {"rev-vdW-DF2": [-14.3, -9.1, -5.5], "r²SCAN+rVV10": [-18.5, -12.6, -8.5], "optB88-vdW": [-12.7, -7.8, -4.4], "RPBE": [1.3, 3.8, 5.5], "range": [19.8, 16.4, 14.0], "range_without_RPBE": [5.8, 4.8, 4.1]}}, "from_the_gas": {"about": "Of an ideal gas that is trapped at every collision, and then either leaves or takes this step, on 15 sites a nm².", "collisions_per_site_and_s_at_10_Pa": [3600.0, 3300.0, 3100.0], "log10_chance_per_collision": {"rev-vdW-DF2": [0.0, 0.0, 0.0], "r²SCAN+rVV10": [0.0, 0.0, 0.0], "optB88-vdW": [0.0, 0.0, 0.0], "RPBE": [-20.4, -18.5, -17.1], "range": [20.4, 18.5, 17.1], "range_without_RPBE": [0.0, 0.0, 0.0]}}}, "in_rev-vdW-DF2": {"apart": {"Ir(acac)3*": "C to 1 Ir (×4); O to 1 Ir (×2)", "Ir(CH3C(O)CHC(CH2)O)(acac)2*": "Ir to 1 Ir; C to 1 Ir (×6); O to 1 Ir (×3); C to 2 Ir (×2)", "H*": "H to 2 Ir"}, "along_the_path": {"before": {"eV_against_the_top_on_the_structures_mesh": -0.66, "parting_C30–H33_Å": 1.1, "bonded": "C to 1 Ir (×4); O to 1 Ir (×2)"}, "top": {"eV_against_the_top_on_the_structures_mesh": 0.0, "parting_C30–H33_Å": 1.31, "bonded": "C to 1 Ir (×5); O to 1 Ir (×2); H to 1 Ir"}, "after": {"eV_against_the_top_on_the_structures_mesh": -0.91, "parting_C30–H33_Å": 2.87, "bonded": "C to 1 Ir (×5); O to 1 Ir (×2); H to 2 Ir"}}, "at_the_top": {"bonds_to_the_slab_Å": {"C20–Ir(s)": [2.1], "O21–Ir(s)": [2.25], "C22–Ir(s)": [2.23], "C30–Ir(s)": [2.33], "H33–Ir(s)": [1.88], "C34–Ir(s)": [2.1], "O35–Ir(s)": [2.23], "C36–Ir(s)": [2.19]}, "own_bonds_Å": {"C2–C6": 1.5, "Ir1–O7": 2.02, "C6–O7": 1.29, "C6–C8": 1.4, "C8–C10": 1.4, "C10–C11": 1.5, "Ir1–O15": 2.02, "C10–O15": 1.29, "C16–C20": 1.52, "Ir1–O21": 2.01, "C20–O21": 1.42, "C20–C22": 1.52, "C22–C24": 1.45, "C24–C25": 1.5, "Ir1–O29": 2.01, "C24–O29": 1.27, "C30–H33": 1.31, "C30–C34": 1.48, "Ir1–O35": 2.0, "C34–O35": 1.38, "C34–C36": 1.49, "C36–C38": 1.45, "C38–C39": 1.5, "Ir1–O43": 2.01, "C38–O43": 1.27}, "bader_charge_e": -0.28, "bader_charges_e": {"Ir1": 1.58, "C2": 0.02, "C6": 0.73, "O7": -1.06, "C8": -0.05, "C10": 0.73, "C11": 0.03, "O15": -1.06, "C16": 0.02, "C20": 0.39, "O21": -0.96, "C22": -0.12, "C24": 0.77, "C25": 0.01, "O29": -1.06, "C30": -0.08, "C34": 0.46, "O35": -1.01, "C36": -0.11, "C38": 0.79, "C39": 0.01, "O43": -1.06}, "work_function_eV": {"clean": 5.81, "with_it": 4.05}, "d_band_centre_of_the_bonded_atoms_when_clean_eV": -2.03, "largest_move_of_a_slab_atom_Å": 0.16, "wavenumbers_cm-1": "318i 8 43 47 51 73 79 80 85 92 95 112 117 138 157 167 173 185 203 207 215 220 225 233 251 253 264 267 277 283 309 330 343 378 385 392 429 447 450 462 470 505 520 534 536 588 600 608 633 635 650 655 688 705 773 786 791 806 852 870 898 913 928 936 942 949 988 993 1004 1010 1012 1014 1017 1019 1021 1052 1057 1108 1124 1177 1187 1191 1214 1218 1265 1337 1341 1341 1349 1350 1351 1371 1382 1398 1402 1402 1404 1406 1413 1415 1420 1421 1422 1428 1453 1473 1503 1521 1529 2919 2929 2935 2943 2953 2954 2958 2987 2987 2992 2994 3002 3011 3015 3035 3035 3056 3057 3089 3115", "structure_Å": "Ir1 0.00 0.00 3.58; C2 -1.83 -2.00 6.91; H3 -2.88 -1.79 6.64; H4 -1.71 -1.91 7.99; H5 -1.62 -3.04 6.60; C6 -0.93 -1.07 6.15; O7 -1.05 -1.14 4.87; C8 -0.04 -0.23 6.84; H9 -0.05 -0.31 7.93; C10 0.84 0.71 6.29; C11 1.76 1.50 7.18; H12 2.80 1.19 7.01; H13 1.69 2.57 6.93; H14 1.52 1.36 8.24; O15 0.99 0.97 5.04; C16 1.82 3.09 2.91; H17 2.84 2.72 2.73; H18 1.56 2.91 3.97; H19 1.80 4.17 2.70; C20 0.83 2.36 2.01; O21 1.00 0.96 2.11; C22 -0.60 2.88 2.10; H23 -0.57 3.98 2.17; C24 -1.61 2.37 3.00; C25 -2.82 3.21 3.31; H26 -2.83 4.15 2.74; H27 -3.74 2.65 3.07; H28 -2.83 3.42 4.39; O29 -1.55 1.27 3.65; C30 -2.05 -3.00 2.41; H31 -1.91 -4.01 2.81; H32 -2.74 -2.37 2.98; H33 -2.90 -3.17 1.44; C34 -0.82 -2.27 2.02; O35 -0.97 -0.90 2.07; C36 0.52 -2.91 2.17; H37 0.42 -4.00 2.29; C38 1.58 -2.40 3.02; C39 2.77 -3.26 3.31; H40 2.73 -4.22 2.79; H41 3.69 -2.73 3.01; H42 2.83 -3.42 4.40; O43 1.55 -1.28 3.62; Ir(s) 1.19 2.69 -0.02; Ir(s) 1.23 -0.01 0.09; Ir(s) -1.53 2.67 0.09; Ir(s) -1.57 -2.87 0.14; Ir(s) -1.58 -0.07 0.10; Ir(s) 1.21 -2.82 0.09"}}, "notes": ["Ir(acac)3* is taken as it lands from the gas, with no full bond from its Ir to the slab. A form with one may be much lower, and may be the one in which it lands on another face.", "Whatever has over nine atoms other than H is in a wider cell than the rest. Each energy is taken against its own cell's clean slab.", "In RPBE the reactant lies above the free molecule at this structure, so that method's rates here mean little."], "run_times": ["a search for a fragment's poses with the learned potential PET-MAD (168 atoms): 1,965 s on 16 vCPUs (AMD EPYC).", "a search for a step's saddles with the learned potential PET-MAD (168 atoms): 3,141 s on 16 vCPUs (Intel Xeon).", "rev-vdW-DF2 search for a saddle and its ends in our DFT code, with the learned potential PET-MAD choosing the steps (168 atoms): 3,555 s on 16 vCPUs (Intel Xeon).", "rev-vdW-DF2 relaxation of a slab in our DFT code (125 atoms): 186 s on 16 vCPUs (Intel Xeon).", "a run of our DFT code that needed more memory, 2 runs (125 to 168 atoms): 231 to 544 s each on 16 vCPUs (AMD EPYC).", "rev-vdW-DF2 single point on a slab in our DFT code, with a search for lower electronic states, 2 runs (125 to 168 atoms): 580 to 959 s each on 32 vCPUs (AMD EPYC).", "r²SCAN+rVV10 single point on a slab in our DFT code, with a search for lower electronic states, 2 runs (125 to 168 atoms): 1,051 to 1,308 s each on 16 vCPUs (Intel Xeon).", "optB88-vdW single point on a slab in our DFT code, with a search for lower electronic states, 2 runs (125 to 168 atoms): 213 to 482 s each on 16 vCPUs (AMD EPYC).", "RPBE single point on a slab in our DFT code, with a search for lower electronic states, 2 runs (125 to 168 atoms): 152 to 183 s each on 16 vCPUs (AMD EPYC).", "rev-vdW-DF2 single point on a slab in our DFT code, with a search for lower electronic states (125 atoms): 294 s on 16 vCPUs (Intel Xeon).", "searches for saddles and their ends with a learned potential, and not DFT (168 atoms): 23 s on one shared H100.", "rev-vdW-DF2 force constants of an adsorbate by finite differences in our DFT code, 8 runs (168 atoms): 1,480 to 3,454 s each on 16 vCPUs (AMD EPYC, Intel Xeon)."]}